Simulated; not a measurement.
{"formula": "IrAu4Zn5", "space_group": "P4/mmm", "property": "surface energy and work function", "of": {"face": "(0 0 1)", "termination": "half a plane of Zn, with Au at 1.66 Å, Zn at 3.34 Å, Au at 5.02 Å, Zn at 6.70 Å and Ir at 8.15 Å beneath it as cut"}, "method": {"name": "r²SCAN on a slab", "program": "dft", "known_error": "In our r²SCAN tests, work functions were 0.2 eV too low on average and up to 0.7 (37 faces of 16 crystals), and five elements' mean surface energies within 21% of measurement; compounds' are untested."}, "notes": ["The surface stress is rough: in our test on one face of a metal, it went from 0.8 to 1.9 N/m with the mesh and the thickness.", "The cut leaves half of one plane on each side, and a face that ends in a whole plane can have very different values.", "The cut breaks 43.0 Au–Zn (2.72 Å) and 10.7 Zn–Zn (3.05 Å) bonds per nm², for the two new faces together.", "The slab is bare and stoichiometric. A learned potential (PET-OMat) chose its cut and starting positions, from which r²SCAN relaxed it. A reconstruction may have been missed, and no other thickness was tried.", "The values leave out spin–orbit coupling."], "values": {"surface_energy_J_per_m2": 1.13, "work_function_eV": 4.27, "tensile_surface_stress_averaged_over_directions_N_per_m": 2.0, "outer_atoms_move_out_from_slab_middle_A": {"Zn": -0.28}}, "structure": {"cell": {"a": 3.052, "c": 16.297}, "sites": [["Ir", "1a", 0, 0, 0], ["Au", "2g", 0, 0, 0.1921], ["Au", "2g", 0, 0, 0.3982], ["Zn", "1d", 0.5, 0.5, 0.5], ["Zn", "2h", 0.5, 0.5, 0.0887], ["Zn", "2h", 0.5, 0.5, 0.2949]], "relaxed_in": "r²SCAN", "starting_structure": "a calculated one from the Alexandria database", "slab": {"atoms": 20, "thickness_A": 16.3, "surface_cell": {"a": 3.05, "b": 6.1, "gamma": 90.0}}}, "ground_state": {"method": "r²SCAN", "program": "dft", "energy_above_hull_meV_per_atom": 12, "magnetic_order": "none"}, "notes_on_the_results": {"notes": ["Another cut of this face gives 1.02 J/m², as the mean of its two sides."]}, "run_times": {"this_property": ["The learned potential PET-OMat, first guess at the structure, which DFT may not use (10 atoms): 9 s on 4 vCPUs (AMD EPYC).", "The learned potential PET-OMat, screening and relaxations of candidate slabs, 4 runs (at most 112 atoms): from 25 s (1 face) to 6.4 min (15 faces) on 16 vCPUs (AMD EPYC), summing to 9.8 min.", "r²SCAN relaxation in a fixed cell, 5 runs (cell with vacuum): from 6 s (10 atoms, 144 k-points, 3 steps) to 3.4 min (40 atoms, 36 k-points, 8 steps) on 16 vCPUs, summing to 6.3 min.", "r²SCAN single point (10 atoms, 324 k-points, cell with vacuum): 62 s on 4 vCPUs (Intel Xeon).", "r²SCAN single point, 8 runs: from 13 s (10 atoms, 1,584 k-points) to 2.5 min (40 atoms, 72 k-points, cell with vacuum) on 16 vCPUs, summing to 8.1 min.", "Together these used 6.5 vCPU-hours.", "These runs were for 5 cuts of its faces together."]}}